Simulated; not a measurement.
{"material": "amorphous Ti₁O₁.₄₅N₀.₃₆ on monolayer MoSe₂", "family": "amorphous insulators on monolayer channels", "design": {"channel": "MoSe2", "host": "Ti", "guest": null, "share": 0.3, "nitrogen": 0.2}, "what": "one periodic stack of amorphous Ti₁O₁.₄₅N₀.₃₆ and monolayer MoSe₂, with two interfaces", "formula": "Mo12Ti45H8N18O67Se24", "method": "A stack is periodic, with one perfect trigonal prismatic sheet of 12 formula units between the two faces of a film of the insulator. The film was melted and quenched alone by the learned potential PET-MAD, with every mass set to 25 u, and four hydrogens on each face, which extra anions balance (two H₂O in an oxide). Restraints kept it within 21 Å, the anions apart, and each hydrogen on an anion near its face. That potential, with D3's dispersion, laid the sheet on the film and set the stack's height. Then r²SCAN+rVV10 relaxed its atoms for up to about eight steps at Γ, and r²SCAN at one other k-point lined up the sheet and the film's middle by the potentials at their atoms. The insulator's edges are medians over 6 cells of the glass alone, which PET-MAD quenched and r²SCAN relaxed. They are from PBE0 with 1/ε∞ of exact exchange, in one snapshot of PET-MAD's zero-point and 300 K vibrations. The sheet is cut from the 2H crystal, as r²SCAN+rVV10 relaxes that. Its edges are the free sheet's in HSE06, each moved as spin–orbit coupling moves r²SCAN's. The code is our DFT code, but for the crystal, the spin–orbit shifts and the glass's ε∞, which are VASP's.", "check_against_measurements": {"summary": "This method failed its check, against 20 barriers for holes by photoemission on MoS₂ and WS₂ of one or more layers. A change of insulator was 1.31 eV off (root mean square), where 0.5 was allowed and predicting no change gives 1.28. The values were 1.0 eV off, and the worst, one each of TiO₂ and ZnO, 2.5 eV. Three changes of channel on silica were 0.95 eV off, against 0.57. Six conduction edges by internal photoemission were from 0.4 eV too low to 1.4 eV too high. These figures are from before hydrogen was tethered to the anions in the melt. The channel's gap, which the barrier for electrons subtracts, is unchecked, as are the density, the permittivity and the bonds.", "properties": {}}, "caveats": ["The barriers rest on the dipoles of the film's faces, which the potential and the assumed amount of hydrogen set, and the standard errors leave that out. The potential feels no long-range field, and nothing keeps a film unpolarised. So a stack's barriers are for the film's middle, between faces whose own can differ by 2 eV. An insulator that is grown on a sheet may meet it quite differently, and its screening of the sheet's gap isn't included.", "A stack has a gap if r²SCAN gives it over 0.3 eV at its one k-point. The others are averaged in, and the mean is unsound if they are the majority.", "By our own rule, a cell is partly crystallised if its cations' strongest Bragg peak is over half a perfect crystal's. Glassy ones have 0.15 to 0.4 of it, and some lie between.", "The hybrid's gaps of these glasses can miss those of real films by about 2 eV either way. Silica's is 9.9 eV against a measured 8.9 (Afanas'ev and Stesmans, 2000).", "The quick quench leaves defects in some films, such as molecules of water, or silicon with under four anions."], "this_stack": {"electron_barrier_ev": 0.017, "hole_barrier_ev": 1.62, "r2scan_gap_at_one_k_point_ev": 1.464}, "mean_of_all_stacks": {"electron_barrier_ev": -0.059, "hole_barrier_ev": 1.697, "percent_with_a_gap": 100.0}, "partly_crystallised": false, "strongest_bragg_peak_of_the_cations": 0.237, "closest_pair_across_without_hydrogen": {"atoms": "Se–O", "angstrom": 2.86}, "hydrogens_on_no_anion": 0, "oxygens_with_two_or_more_hydrogens": 0, "quench_ps": 14.4, "structure_from_learned_potential": {"lattice_angstrom": [[11.46, 0.0, 0.0], [-5.73, 9.924, 0.0], [0.0, 0.0, 25.302]], "sites_fractional": [["Mo", 0.1777, 0.6586, 0.057], ["Se", 0.846, 0.3262, 0.9912], ["Se", 0.8447, 0.3255, 0.1222], ["Mo", 0.3439, 0.9909, 0.0567], ["Se", 0.0114, 0.658, 0.9912], ["Se", 0.0108, 0.6583, 0.1221], ["Mo", 0.1765, 0.1564, 0.058], ["Se", 0.8438, 0.8244, 0.9914], ["Se", 0.8453, 0.8256, 0.1221], ["Mo", 0.3446, 0.491, 0.0581], ["Se", 0.0117, 0.1586, 0.9917], ["Se", 0.0099, 0.1579, 0.1228], ["Mo", 0.5112, 0.8252, 0.057], ["Se", 0.1794, 0.4917, 0.9926], ["Se", 0.1769, 0.4917, 0.1227], ["Mo", 0.5125, 0.3256, 0.0578], ["Se", 0.1776, 0.9917, 0.9914], ["Se", 0.1768, 0.9894, 0.1223], ["Mo", 0.6783, 0.6585, 0.0574], ["Se", 0.3443, 0.3228, 0.9942], ["Se", 0.3442, 0.3237, 0.1235], ["Mo", 0.8444, 0.9915, 0.0569], ["Se", 0.5104, 0.657, 0.9924], ["Se", 0.5116, 0.6592, 0.123], ["Mo", 0.68, 0.1589, 0.0564], ["Se", 0.3444, 0.8248, 0.9913], ["Se", 0.3442, 0.8254, 0.1222], ["Mo", 0.8448, 0.4917, 0.0568], ["Se", 0.5117, 0.1591, 0.9917], ["Se", 0.5132, 0.1582, 0.1213], ["Mo", 0.0109, 0.8243, 0.0565], ["Se", 0.6775, 0.4917, 0.9917], ["Se", 0.6791, 0.4927, 0.1229], ["Mo", 0.0107, 0.3247, 0.0571], ["Se", 0.6779, 0.9911, 0.9912], ["Se", 0.6782, 0.9921, 0.1221], ["O", 0.5903, 0.7491, 0.7875], ["Ti", 0.6759, 0.6875, 0.7503], ["O", 0.9041, 0.3101, 0.5705], ["O", 0.1253, 0.5929, 0.4593], ["Ti", 0.2124, 0.2785, 0.452], ["O", 0.3613, 0.1961, 0.6952], ["Ti", 0.4097, 0.3745, 0.6737], ["Ti", 0.0479, 0.0828, 0.5817], ["N", 0.7233, 0.5448, 0.321], ["O", 0.7984, 0.7203, 0.5631], ["O", 0.7955, 0.0917, 0.3725], ["O", 0.8208, 0.4853, 0.4311], ["O", 0.5406, 0.2486, 0.7982], ["O", 0.7054, 0.7204, 0.2479], ["Ti", 0.4035, 0.9172, 0.5551], ["Ti", 0.2026, 0.9911, 0.5117], ["Ti", 0.1731, 0.6484, 0.5264], ["O", 0.8979, 0.0354, 0.8241], ["Ti", 0.4874, 0.8289, 0.8175], ["N", 0.7229, 0.5949, 0.8009], ["O", 0.0295, 0.2191, 0.4487], ["O", 0.7152, 0.1599, 0.7375], ["O", 0.7844, 0.9262, 0.4483], ["O", 0.5314, 0.4719, 0.4018], ["O", 0.4586, 0.589, 0.3152], ["Ti", 0.7105, 0.9083, 0.6405], ["Ti", 0.2756, 0.0301, 0.6702], ["O", 0.5242, 0.0285, 0.3084], ["N", 0.4492, 0.5159, 0.6086], ["O", 0.5228, 0.9077, 0.4139], ["Ti", 0.8986, 0.2384, 0.4193], ["N", 0.0225, 0.8455, 0.8235], ["Ti", 0.6109, 0.9775, 0.3548], ["N", 0.0075, 0.7021, 0.372], ["Ti", 0.0615, 0.3942, 0.6072], ["O", 0.6201, 0.7157, 0.4986], ["Ti", 0.2988, 0.532, 0.8564], ["O", 0.9116, 0.9721, 0.6377], ["O", 0.8557, 0.8692, 0.7465], ["Ti", 0.0682, 0.5728, 0.3922], ["Ti", 0.8313, 0.6282, 0.3949], ["O", 0.2459, 0.3921, 0.3931], ["O", 0.9675, 0.3913, 0.3807], ["O", 0.2841, 0.4623, 0.7921], ["O", 0.4145, 0.7107, 0.8716], ["Ti", 0.8237, 0.9282, 0.3807], ["Ti", 0.5299, 0.8181, 0.4766], ["O", 0.3494, 0.0655, 0.2296], ["Ti", 0.1063, 0.8956, 0.3795], ["N", 0.1972, 0.8299, 0.5448], ["Ti", 0.9881, 0.7414, 0.5661], ["O", 0.2248, 0.621, 0.3582], ["O", 0.9781, 0.5792, 0.5513], ["O", 0.7519, 0.7402, 0.3748], ["O", 0.2508, 0.3594, 0.6929], ["O", 0.9185, 0.5476, 0.8525], ["O", 0.6128, 0.4531, 0.4962], ["Ti", 0.6061, 0.0909, 0.6656], ["O", 0.9961, 0.9682, 0.3692], ["O", 0.7263, 0.7328, 0.6706], ["O", 0.0477, 0.5954, 0.7654], ["O", 0.7116, 0.4993, 0.6141], ["N", 0.9799, 0.309, 0.7573], ["O", 0.1034, 0.9654, 0.7153], ["O", 0.6643, 0.8625, 0.3286], ["N", 0.9998, 0.75, 0.6361], ["O", 0.0131, 0.9131, 0.5322], ["O", 0.3512, 0.4308, 0.8937], ["N", 0.9765, 0.4732, 0.6574], ["Ti", 0.1568, 0.3205, 0.7547], ["Ti", 0.4615, 0.2908, 0.3923], ["O", 0.4185, 0.9553, 0.8262], ["O", 0.1771, 0.9322, 0.4452], ["N", 0.554, 0.4865, 0.7185], ["Ti", 0.5203, 0.5365, 0.4698], ["O", 0.4522, 0.6509, 0.4281], ["Ti", 0.9152, 0.6571, 0.7999], ["Ti", 0.3955, 0.074, 0.2977], ["Ti", 0.2993, 0.3662, 0.567], ["O", 0.5932, 0.9038, 0.691], ["Ti", 0.849, 0.3406, 0.7113], ["N", 0.1156, 0.2621, 0.6003], ["Ti", 0.3956, 0.6584, 0.6011], ["N", 0.3762, 0.7521, 0.5183], ["N", 0.7131, 0.2828, 0.6544], ["O", 0.1239, 0.4864, 0.8649], ["O", 0.8646, 0.7362, 0.4585], ["Ti", 0.8236, 0.8292, 0.5022], ["Ti", 0.0163, 0.9778, 0.7812], ["O", 0.1336, 0.1661, 0.782], ["O", 0.295, 0.1954, 0.4197], ["O", 0.4091, 0.8343, 0.6155], ["O", 0.8775, 0.042, 0.5408], ["Ti", 0.0482, 0.6559, 0.694], ["Ti", 0.533, 0.0869, 0.7852], ["Ti", 0.3853, 0.8038, 0.6974], ["O", 0.3462, 0.639, 0.6705], ["Ti", 0.6949, 0.3533, 0.4747], ["N", 0.7138, 0.0643, 0.6137], ["Ti", 0.8272, 0.1506, 0.7968], ["O", 0.6007, 0.7733, 0.5962], ["O", 0.3991, 0.2869, 0.5979], ["Ti", 0.6313, 0.4218, 0.7691], ["Ti", 0.3446, 0.5623, 0.3725], ["Ti", 0.9413, 0.8465, 0.6788], ["O", 0.7926, 0.2364, 0.4725], ["O", 0.3959, 0.0819, 0.5222], ["O", 0.6748, 0.2899, 0.5481], ["O", 0.9197, 0.6917, 0.7244], ["O", 0.5702, 0.2439, 0.4278], ["O", 0.1778, 0.0378, 0.615], ["O", 0.6481, 0.0072, 0.8129], ["N", 0.8409, 0.2724, 0.846], ["O", 0.3668, 0.7512, 0.7649], ["Ti", 0.4942, 0.2073, 0.5747], ["Ti", 0.987, 0.453, 0.821], ["Ti", 0.6378, 0.6715, 0.3142], ["O", 0.1873, 0.16, 0.5211], ["O", 0.4503, 0.0129, 0.7195], ["O", 0.2215, 0.8058, 0.6875], ["Ti", 0.6529, 0.6209, 0.6113], ["O", 0.7935, 0.4286, 0.7531], ["N", 0.3441, 0.4213, 0.4962], ["Ti", 0.8119, 0.4121, 0.6049], ["N", 0.4514, 0.0707, 0.621], ["N", 0.2124, 0.5294, 0.5718], ["O", 0.4618, 0.2449, 0.3236], ["O", 0.5933, 0.9834, 0.519], ["O", 0.2434, 0.9631, 0.3331], ["Ti", 0.7736, 0.1205, 0.5442], ["H", 0.7892, 0.5657, 0.2905], ["H", 0.6547, 0.4444, 0.3179], ["H", 0.6961, 0.7853, 0.2269], ["H", 0.4083, 0.0997, 0.1992], ["H", 0.8176, 0.9537, 0.8349], ["H", 0.3336, 0.345, 0.8803], ["H", 0.7821, 0.2628, 0.8776], ["H", 0.104, 0.8662, 0.8464]]}, "structure_after_r2scan": {"lattice_angstrom": [[11.46, 0.0, 0.0], [-5.73, 9.924, 0.0], [0.0, 0.0, 25.302]], "sites_fractional": [["Mo", 0.2609, 0.688, 0.0442], ["Se", 0.9262, 0.3521, 0.979], ["Se", 0.9276, 0.3531, 0.1101], ["Mo", 0.4271, 0.0198, 0.0442], ["Se", 0.0937, 0.6856, 0.9778], ["Se", 0.0942, 0.6873, 0.1097], ["Mo", 0.2607, 0.1867, 0.044], ["Se", 0.9262, 0.8524, 0.9779], ["Se", 0.9279, 0.8532, 0.1096], ["Mo", 0.4287, 0.5192, 0.0446], ["Se", 0.0937, 0.1859, 0.9781], ["Se", 0.0937, 0.1857, 0.1098], ["Mo", 0.5935, 0.853, 0.0442], ["Se", 0.2615, 0.5204, 0.9803], ["Se", 0.2605, 0.5198, 0.1096], ["Mo", 0.5952, 0.3532, 0.0454], ["Se", 0.2609, 0.0201, 0.9779], ["Se", 0.2585, 0.0185, 0.1089], ["Mo", 0.7608, 0.6864, 0.0443], ["Se", 0.431, 0.353, 0.9796], ["Se", 0.4269, 0.3521, 0.1105], ["Mo", 0.9273, 0.0194, 0.044], ["Se", 0.5942, 0.6861, 0.9784], ["Se", 0.5944, 0.6868, 0.1099], ["Mo", 0.7605, 0.1858, 0.0448], ["Se", 0.4277, 0.8547, 0.9785], ["Se", 0.4271, 0.8536, 0.1101], ["Mo", 0.9278, 0.5199, 0.0443], ["Se", 0.5945, 0.1871, 0.9789], ["Se", 0.5935, 0.1852, 0.1106], ["Mo", 0.0932, 0.8523, 0.0434], ["Se", 0.7604, 0.519, 0.9788], ["Se", 0.7623, 0.5211, 0.1104], ["Mo", 0.0931, 0.3518, 0.0442], ["Se", 0.7601, 0.0197, 0.9784], ["Se", 0.7609, 0.0188, 0.1099], ["O", 0.5686, 0.7418, 0.789], ["Ti", 0.6563, 0.6812, 0.7536], ["O", 0.8826, 0.3046, 0.5743], ["O", 0.102, 0.5869, 0.4616], ["Ti", 0.1922, 0.2743, 0.4556], ["O", 0.3393, 0.1873, 0.699], ["Ti", 0.3876, 0.3651, 0.6781], ["Ti", 0.0252, 0.075, 0.5843], ["N", 0.7015, 0.5406, 0.324], ["O", 0.7773, 0.7156, 0.5666], ["O", 0.7789, 0.0906, 0.3777], ["O", 0.7947, 0.4784, 0.4332], ["O", 0.519, 0.2379, 0.8035], ["O", 0.6857, 0.722, 0.2487], ["Ti", 0.3788, 0.9088, 0.5588], ["Ti", 0.181, 0.9838, 0.5126], ["Ti", 0.1489, 0.6426, 0.5286], ["O", 0.876, 0.0265, 0.8285], ["Ti", 0.4629, 0.8153, 0.8217], ["N", 0.7017, 0.589, 0.8055], ["O", 0.0089, 0.2166, 0.4539], ["O", 0.6915, 0.1539, 0.7415], ["O", 0.7585, 0.9152, 0.4512], ["O", 0.51, 0.4656, 0.4065], ["O", 0.4429, 0.583, 0.3192], ["Ti", 0.6869, 0.899, 0.6448], ["Ti", 0.2473, 0.0198, 0.675], ["O", 0.5087, 0.0321, 0.315], ["N", 0.4261, 0.5076, 0.6128], ["O", 0.5023, 0.9051, 0.4187], ["Ti", 0.8819, 0.2401, 0.4231], ["N", 0.0001, 0.8371, 0.827], ["Ti", 0.5933, 0.977, 0.3605], ["N", 0.9896, 0.6993, 0.3747], ["Ti", 0.0402, 0.3879, 0.6111], ["O", 0.597, 0.7084, 0.5039], ["Ti", 0.2679, 0.5091, 0.8631], ["O", 0.8896, 0.9633, 0.6409], ["O", 0.8352, 0.8626, 0.7497], ["Ti", 0.054, 0.5718, 0.3934], ["Ti", 0.8115, 0.6235, 0.3968], ["O", 0.2269, 0.3896, 0.3973], ["O", 0.9503, 0.3905, 0.3826], ["O", 0.2447, 0.4575, 0.795], ["O", 0.394, 0.6878, 0.8732], ["Ti", 0.8061, 0.9252, 0.3842], ["Ti", 0.5086, 0.8123, 0.4807], ["O", 0.3666, 0.0822, 0.2286], ["Ti", 0.0899, 0.894, 0.38], ["N", 0.1739, 0.8241, 0.5481], ["Ti", 0.9671, 0.7357, 0.5697], ["O", 0.2122, 0.6217, 0.3608], ["O", 0.9561, 0.5743, 0.554], ["O", 0.7397, 0.7403, 0.3743], ["O", 0.2278, 0.3498, 0.6962], ["O", 0.9, 0.5417, 0.856], ["O", 0.591, 0.4465, 0.5015], ["Ti", 0.5871, 0.0858, 0.6703], ["O", 0.9812, 0.9691, 0.3744], ["O", 0.7053, 0.723, 0.6743], ["O", 0.025, 0.5765, 0.7669], ["O", 0.6868, 0.491, 0.6172], ["N", 0.9537, 0.293, 0.7588], ["O", 0.0813, 0.9594, 0.7193], ["O", 0.6435, 0.8604, 0.3342], ["N", 0.9762, 0.7411, 0.6399], ["O", 0.9924, 0.9067, 0.5339], ["O", 0.2995, 0.3767, 0.8877], ["N", 0.953, 0.466, 0.6609], ["Ti", 0.1312, 0.3101, 0.7575], ["Ti", 0.4402, 0.2853, 0.3965], ["O", 0.3995, 0.9445, 0.8325], ["O", 0.1591, 0.9242, 0.4463], ["N", 0.5302, 0.4755, 0.7243], ["Ti", 0.5005, 0.5298, 0.4745], ["O", 0.4329, 0.6468, 0.432], ["Ti", 0.8914, 0.6481, 0.804], ["Ti", 0.3815, 0.0758, 0.299], ["Ti", 0.2794, 0.3559, 0.5709], ["O", 0.5705, 0.8973, 0.6947], ["Ti", 0.8278, 0.3363, 0.7163], ["N", 0.0958, 0.2559, 0.6023], ["Ti", 0.3687, 0.6488, 0.6067], ["N", 0.3523, 0.7479, 0.5206], ["N", 0.6934, 0.2763, 0.6587], ["O", 0.0987, 0.48, 0.8736], ["O", 0.8379, 0.727, 0.4612], ["Ti", 0.8011, 0.8219, 0.5053], ["Ti", 0.9952, 0.9723, 0.7861], ["O", 0.1152, 0.1597, 0.7875], ["O", 0.2726, 0.189, 0.4235], ["O", 0.3864, 0.8265, 0.6194], ["O", 0.8554, 0.0339, 0.544], ["Ti", 0.0275, 0.6483, 0.6982], ["Ti", 0.511, 0.0763, 0.79], ["Ti", 0.3631, 0.7996, 0.7012], ["O", 0.3175, 0.6299, 0.675], ["Ti", 0.6737, 0.347, 0.4781], ["N", 0.6973, 0.0588, 0.6185], ["Ti", 0.8028, 0.1402, 0.8], ["O", 0.5755, 0.7644, 0.6011], ["O", 0.3774, 0.2782, 0.6021], ["Ti", 0.6061, 0.4124, 0.7755], ["Ti", 0.3285, 0.5592, 0.376], ["Ti", 0.919, 0.8396, 0.6824], ["O", 0.7742, 0.2363, 0.4757], ["O", 0.3726, 0.0722, 0.5256], ["O", 0.6533, 0.2822, 0.5517], ["O", 0.9032, 0.6871, 0.7292], ["O", 0.5459, 0.2355, 0.4326], ["O", 0.1524, 0.0293, 0.6196], ["O", 0.6264, 0.9959, 0.8152], ["N", 0.8202, 0.2669, 0.848], ["O", 0.3442, 0.7454, 0.7685], ["Ti", 0.472, 0.1982, 0.5782], ["Ti", 0.9692, 0.4466, 0.8258], ["Ti", 0.621, 0.673, 0.3145], ["O", 0.1674, 0.1527, 0.5249], ["O", 0.4295, 0.0051, 0.7239], ["O", 0.2001, 0.803, 0.6917], ["Ti", 0.6301, 0.6129, 0.6143], ["O", 0.7684, 0.4238, 0.7571], ["N", 0.3231, 0.4152, 0.5002], ["Ti", 0.7893, 0.4037, 0.6086], ["N", 0.4338, 0.0643, 0.6243], ["N", 0.1868, 0.526, 0.5759], ["O", 0.4417, 0.2422, 0.3276], ["O", 0.574, 0.9765, 0.5234], ["O", 0.2221, 0.9614, 0.331], ["Ti", 0.7519, 0.1136, 0.5486], ["H", 0.7668, 0.5592, 0.2936], ["H", 0.6315, 0.4409, 0.3212], ["H", 0.6427, 0.7149, 0.215], ["H", 0.4332, 0.1078, 0.201], ["H", 0.7979, 0.945, 0.8409], ["H", 0.2792, 0.2987, 0.8664], ["H", 0.7649, 0.2568, 0.881], ["H", 0.0678, 0.8565, 0.8567]]}, "definitions": "The barrier for holes is the channel's valence edge less the insulator's, and that for electrons is the insulator's conduction edge less the channel's. By our own rule, the glass's valence edge passes over one filled level for every 20 anions, which in oxides usually puts it 0.2 to 0.7 eV under the highest, and with nitrogen can put it further. Its conduction edge passes over up to as many empty levels that are spread over fewer than ten atoms.", "run_times": ["r²SCAN and HSE06 on the channel in our DFT code, 2 runs (3 to 12 atoms): 10 to 58 s each on 16 vCPUs (AMD EPYC).", "melt, quench and vibrations of the glass with PET-MAD, 6 runs (107 atoms): 2,569 to 3,257 s each on 4 vCPUs (AMD EPYC).", "r²SCAN relaxation of the glass in our DFT code, 6 runs (107 atoms): 249 to 757 s each on 16 vCPUs (AMD EPYC).", "levels of the glass in our DFT code, once with HSE06 and twice with dielectric-dependent PBE0, 6 runs (107 atoms): 299 to 1,063 s each on 16 vCPUs (AMD EPYC, Intel Xeon).", "melt and quench of the film with PET-MAD, 16 runs (138 atoms): 1,024 to 2,272 s each on 4 vCPUs (AMD EPYC, Intel Xeon).", "relaxation of the sheet on the film with PET-MAD and D3, 16 runs (174 atoms): 271 to 830 s each on 4 vCPUs (AMD EPYC, Intel Xeon).", "r²SCAN+rVV10 relaxation of the stack in our DFT code, 16 runs (174 atoms): 95 to 164 s each on 16 vCPUs (AMD EPYC, Intel Xeon)."]}